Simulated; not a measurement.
{"formula": "La2CuAlS5", "space_group": "Cmc2_1", "property": "lattice thermal conductivity", "of": {"temperature_K": 300}, "method": {"name": "the phonons' Boltzmann equation with three-phonon, four-phonon and isotope scattering, and wave-like tunnelling between branches, on forces from r²SCAN", "program": "The DFT code, phono3py 4.13 and FourPhonon 1.3, with our own scripts for the force constants", "known_error": "In our test of r²SCAN near 300 K on 44 crystals that are bonded in three dimensions, it lay typically 13% above single crystals' measured values and 50% above polycrystals', and one in ten was off by a factor of 2."}, "notes": ["The crystal is taken as perfectly ordered, and any mixing of its elements on one kind of site, as in a solid solution, would usually lower the conductivity, and greatly if their masses differ widely.", "The conductivity is a mean over directions, for the perfect lattice as it is at 0 K, whether or not that survives to this temperature.", "The force constants were fitted to the forces in 78 randomly displaced supercells, with Born charges found by perturbation theory with r²SCAN.", "The strongest bonds set the cubic forces' share, which says little of a loosely held atom.", "The carriers' medians are weighted by the heat that each mode carries, and that of the free path needn't be the product of the other two. These medians follow whichever modes still carry the heat, so more scattering can raise them.", "The carriers' speed along a direction is only its part that way, and the figures that name no direction are of the mean.", "Branches are counted from the lowest at each wavevector.", "The phonons' mesh has 390 wavevectors, and a listed mode's share of the heat is that of all its equivalent wavevectors together. The modes nearest Γ also stand for the longer waves that the mesh misses, so their shares, and those of the lowest frequencies, depend on the mesh.", "Tunnelling between branches is in the conductivity, and is left out of the shares of the heat and of the medians.", "An element's sites are numbered in the order in which the structure lists them.", "Wavevectors q are in the reciprocal axes of the conventional cell. After ≡ comes the shortest equivalent one.", "The remaining notes are on the crystal's structure and ground state.", "r²SCAN puts Cu's and Ag's filled d levels too high, so such a compound's gap is typically 0.6 to 1.1 eV too narrow, and can close."], "values": {"conductivity_W_per_m_K": 1.8, "conductivity_by_axis_W_per_m_K": {"a": 2.8, "b": 1.1, "c": 1.4}, "isotopically_pure_conductivity_W_per_m_K": 1.8, "conductivity_in_100_nm_grains_W_per_m_K": 1.4, "conductivity_by_axis_within_one_100_nm_grain_W_per_m_K": {"a": 2.3, "b": 0.78, "c": 1.1}, "frequency_below_which_heat_is_carried_in_100_nm_grains_cm-1": {"50%": 68, "90%": 179}, "percent_of_heat_by_the_lowest_three_branches_in_100_nm_grains": 43, "lattice_thermal_diffusivity_mm2_per_s": 1.0, "isochoric_heat_capacity_MJ_per_m3_K": 1.78, "heat_carriers": {"median_free_path_nm": 16, "median_speed_km_per_s": 2.3, "median_lifetime_ps": 5.9, "percent_of_heat_capacity_that_carries_half_the_heat": 0.81}, "heat_carriers_along_the_best_direction": {"median_speed_km_per_s": 1.7, "median_lifetime_ps": 4.7, "percent_of_heat_capacity_that_carries_half_the_heat": 1.3}, "heat_carriers_along_the_worst_direction": {"median_speed_km_per_s": 2.1, "median_lifetime_ps": 18, "percent_of_heat_capacity_that_carries_half_the_heat": 0.1}, "frequency_below_which_heat_is_carried_cm-1": {"50%": 49, "90%": 164}, "percent_of_heat_by_frequency_cm-1": {"0 to 25": 22, "25 to 50": 28, "50 to 75": 14, "75 to 100": 14, "100 to 125": 5, "125 to 150": 5, "150 to 175": 4, "175 to 200": 2, "200 to 225": 1, "225 to 250": 1, "over 250": 4}, "percent_of_heat_by_branch": {"1": 18, "2": 21, "3": 17, "4": 4, "5": 3, "6": 2, "7 to 54": 36}, "modes_that_carry_the_most_heat": [{"branch": 2, "at": "q = (0, 1/3, 0)", "equivalent_wavevectors": 2, "frequency_cm-1": 21, "speed_km_per_s": 3.1, "lifetime_ps": 57, "percent_of_heat": 3.7}, {"branch": 1, "at": "q = (1/13, 0, 0)", "equivalent_wavevectors": 2, "frequency_cm-1": 21, "speed_km_per_s": 3.1, "lifetime_ps": 46, "percent_of_heat": 3.1}, {"branch": 2, "at": "q = (0, 0, 1/5)", "equivalent_wavevectors": 2, "frequency_cm-1": 19, "speed_km_per_s": 3.1, "lifetime_ps": 49, "percent_of_heat": 2.9}, {"branch": 2, "at": "q = (0, 1/3, 1/5)", "equivalent_wavevectors": 4, "frequency_cm-1": 28, "speed_km_per_s": 3.0, "lifetime_ps": 27, "percent_of_heat": 2.7}, {"branch": 3, "at": "q = (0, 0, 1/5)", "equivalent_wavevectors": 2, "frequency_cm-1": 30, "speed_km_per_s": 4.6, "lifetime_ps": 21, "percent_of_heat": 2.7}, {"branch": 3, "at": "q = (1/13, 0, 0)", "equivalent_wavevectors": 2, "frequency_cm-1": 37, "speed_km_per_s": 5.2, "lifetime_ps": 14, "percent_of_heat": 2.6}, {"branch": 2, "at": "q = (1/13, 0, 0)", "equivalent_wavevectors": 2, "frequency_cm-1": 21, "speed_km_per_s": 3.1, "lifetime_ps": 39, "percent_of_heat": 2.5}, {"branch": 1, "at": "q = (1/13, 0, 1/5)", "equivalent_wavevectors": 4, "frequency_cm-1": 25, "speed_km_per_s": 2.8, "lifetime_ps": 24, "percent_of_heat": 2.1}], "heat_capacity_weighted_anharmonic_linewidth_percent_of_frequency": 2.6, "cubic_forces_at_classical_thermal_displacements_percent_of_harmonic": 18, "four_phonon_percent_of_heat_carrying_phonons_scattering": 11, "tunnelling_percent_of_conductivity": 11}, "structure": {"cell": {"a": 3.991, "b": 17.136, "c": 11.165}, "sites": [["La", "4a", 0, 0.1146, 0], ["La", "4a", 0, 0.12, 0.3807], ["Cu", "4a", 0, 0.2436, 0.5925], ["Al", "4a", 0, 0.4058, 0.2127], ["S", "4a", 0, 0.0414, 0.6376], ["S", "4a", 0, 0.3057, 0.3497], ["S", "4a", 0, 0.3107, 0.0467], ["S", "4a", 0, 0.3573, 0.6876], ["S", "4a", 0, 0.4915, 0.3892]], "relaxed_in": "r²SCAN", "starting_structure": "a calculated one from the Alexandria database"}, "ground_state": {"method": "r²SCAN", "program": "dft", "energy_above_hull_meV_per_atom": 41, "magnetic_order": "none"}, "notes_on_the_results": {"notes": ["The conductivity would be 17% higher without four-phonon scattering, and 2% lower in the relaxation-time approximation.", "Our own correction for the longest sound waves, which phono3py's mesh samples poorly, gives 13% of the conductivity.", "The grains' walls are taken to scatter every phonon. The conductivity in grains includes 0.20 W/(m K) of tunnelling, which was calculated again with the walls' scattering added to the modes' widths. The values by axis within one grain include tunnelling.", "Tunnelling isn't calculated again for the mean values without four-phonon scattering and with one isotope of each element, but is held at 0.20 W/(m K).", "By the fitted force constants, the lowest optical mode at Γ is 48 cm⁻¹, with 47% of its kinetic energy on La (37% on La1 and 10% on La2) and 43% on Cu; and the lowest mode of the waves that double the cell, at the zone-boundary point q = (1, 0, 0) ≡ (0, 1, 0), is 30 cm⁻¹, with 47% of its kinetic energy on La (30% on La2 and 17% on La1) and 44% on Cu. Under 40 cm⁻¹ the fit can be off by tens of cm⁻¹, and can hide a weak instability. A mode can be low because its atoms are heavy, so these shares needn't show which atom is held most loosely.", "A separate calculation of its harmonic spectrum, by frozen waves, found no imaginary mode at its own wavevectors."]}, "run_times": {"this_property": ["Drawing of randomly displaced supercells: 2 s on 4 vCPUs (AMD EPYC).", "r²SCAN single point, 82 runs: from 13 s (72 atoms, 4 k-points) to 61 s (90 atoms, 12 k-points) on 16 vCPUs (AMD EPYC), summing to 33 min.", "r²SCAN DFPT permittivity and Born charges with their ground state (18 atoms, 40 k-points, further k-points of its own for the field's response): 57 s on 16 vCPUs (AMD EPYC).", "phono3py and FourPhonon, phonon Boltzmann transport with three-phonon scattering and randomly sampled four-phonon processes, after a fit of force constants to given forces (18 atoms, 390 three-phonon q-points): 4.8 min on 16 vCPUs (AMD EPYC).", "Together these used 10 vCPU-hours."]}}